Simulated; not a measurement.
{"formula": "Ni2FeNbO6", "space_group": "R3", "property": "magnetic ground state among collinear orders", "method": {"name": "r²SCAN+U (U = 2.4 eV on Ni and 2.5 eV on Fe)", "program": "dft", "known_error": "On oxides and halides with a U in our tests, it told rightly whether a magnet has a net moment or is an antiferromagnet in 158 of 184, missed measured ordered moments by 0.3 μB on average, and gave an order to 10 of 11 that really have none. Its competing phases and elements may have used any of our builds. Put on one zero, their energies agreed within 0.13 meV per atom in nine of ten, but about one magnetic run in fifty ended in another state."}, "notes": ["The moments are spins alone, and a site's is that within a sphere whose radius is about 0.4 of its atom's shortest bond.", "A label such as Ni1 counts that element's sites, in the structure's order.", "In our tests on oxides, the gap in r²SCAN with a U missed measured ones by 0.5 eV on average, and was about as often too wide as too narrow."], "caution": "Some of these results are doubtful; see the notes after them.", "values": {"magnetic_order": "antiferromagnetic", "kind_of_order_is_decided_in_this_method": true, "net_moment_μB_per_formula_unit": 0.0, "site_moments_μB": {"Ni1": [1.69, -1.69], "Ni2": [1.65, -1.65], "Fe": [3.91, -3.91], "O1": [0.1, -0.1], "O2": [0.13, -0.13]}, "list_of_orders": [{"order": "the ground state's order (spins opposed in none of the Fe–Ni2 pairs at 2.92 Å, none of the Fe–Ni1 pairs at 3.00 Å and all of the Fe–Ni2 pairs at 3.42 Å)", "energy_meV_per_magnetic_atom": -32}, {"order": "spins opposed in all of the Fe–Ni2 pairs at 2.92 Å, none of the Fe–Ni1 pairs at 3.00 Å and all of the Fe–Ni2 pairs at 3.42 Å", "energy_meV_per_magnetic_atom": -29}, {"order": "spins opposed in none of the Fe–Ni2 pairs at 2.92 Å, all of the Fe–Ni1 pairs at 3.00 Å and all of the Fe–Ni2 pairs at 3.42 Å", "energy_meV_per_magnetic_atom": -28}, {"order": "Fe opposed to Ni (spins opposed in all of the Fe–Ni2 pairs at 2.92 Å, all of the Fe–Ni1 pairs at 3.00 Å and all of the Fe–Ni2 pairs at 3.42 Å)", "energy_meV_per_magnetic_atom": -22}, {"order": "parallel spins", "energy_meV_per_magnetic_atom": 0}]}, "structure": {"cell": {"a": 5.095, "c": 13.968}, "sites": [["Ni", "3a", 0, 0, 0], ["Ni", "3a", 0, 0, 0.4974], ["Fe", "3a", 0, 0, 0.7064], ["Nb", "3a", 0, 0, 0.2034], ["O", "9b", 0.0309, 0.3474, 0.2659], ["O", "9b", 0.0356, 0.6787, 0.7671]], "relaxed_in": "r²SCAN+U (U = 2.4 eV on Ni and 2.5 eV on Fe)", "starting_structure": "a calculated one from the Alexandria database"}, "ground_state": {"method": "r²SCAN+U", "program": "dft", "energy_above_hull_meV_per_atom": 39}, "notes_on_the_results": {"notes": ["By their coarse meshes of k-points, the list's energies can be several meV off.", "Spins are parallel out to 2.99 Å, and opposed in all of the Fe–Ni2 pairs at 3.42 Å and in all of the Ni1–Ni2 pairs at 3.73 Å. The spins form (001) layers 2.0 to 2.6 Å apart, two up and two down.", "This is the lowest state found from 17 collinear starts. The list's distances and energies, per Ni or Fe atom, are from rougher runs with fewer k-points, on the structure relaxed from parallel spins. With the two compared states relaxed and with the full k-points, this state lies 33 meV per Ni or Fe atom below parallel spins. The list leaves out further states, from −21 up."]}}